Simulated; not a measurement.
{"material": "amorphous Y₆₈Hf₃₂ oxide", "family": "amorphous high-κ oxides", "design": {"base": "Y", "second": "Hf", "second_percent": 32, "third": null, "third_percent": 0, "fourth": null, "fourth_percent": 0, "nitrogen": 0}, "nominal_atomic_percent": {"Hf": 12.03, "O": 62.41, "Y": 25.56}, "method": "One cell of this glass, which learned potentials quenched from the melt and DFT then relaxed. One cell's values scatter about the glass's. Springs kept the hot anions from pairing. So fast a quench leaves more disorder than a real glass has, and the composition may really crystallise or unmix. VASP then calculated the cells in r²SCAN+rVV10 at one k-point, without spin. A cell counts as relaxed if no force is over 0.15 eV/Å. A learned potential proposes how the ions follow a strain or a field, and directions in which it slides are pinned. That can leave one cell's modulus a fifth too high. The moduli are Voigt's averages, an upper bound. Neighbours are counted within 1.32 times the cation's usual distance to its three nearest anions, and their means are over the cations. The mean bond length averages each kind of bond's median. The formation energy is from the elements' crystals and molecules, whose runs had their own cutoff and k-meshes, with no correction. The electrons' responses are plain r²SCAN's. The spectrum is of independent electrons on a finer mesh, with the empty bands raised by HSE06's shift. Tauc's line is fitted where α is 30,000 to 200,000 per cm, and no gap is given where it ends well below the cells' lowest transitions. The index is at 633 nm, from ε∞ in a finite field, with that spectrum's dispersion.", "check_against_measurements": {"summary": "Against measurements on dense films and bulk glasses of oxides and oxynitrides, this method's mean error, and its root-mean-square error in a change, were: density 1% low and 5% (45 cases); Young's modulus 18% low and 21% (29 cases); index 1% high and 3% (34 cases); dielectric constant κ 3% low and 37% (76 cases); Tauc gap 13% low and 23% (31 cases, and 1 with no value). Over amorphous materials of all sorts, they were 1% high and 2% for 50 bond lengths, and 1% high and 13% for 53 coordination numbers. No formation energy or thermal conductivity was compared.", "properties": {"density": {"bar": "met", "least_change_taken_as_resolved": "12%"}, "Young's modulus": {"bar": "missed, with an error in a change of 21% (23% among films), against a bar of 11% and 64% for predicting no change", "least_change_taken_as_resolved": "26%"}, "refractive index": {"bar": "missed, with an error in a change of 4.1% among films, against a bar of 3.5% and 19% for predicting no change", "least_change_taken_as_resolved": "7%"}, "dielectric constant κ": {"bar": "missed, with an error in a change of 37% (45% among films), against a bar of 15% and 90% for predicting no change", "least_change_taken_as_resolved": "57%"}, "Tauc gap": {"bar": "missed, with an error in a change of 23%, against a bar of 9% and 39% for predicting no change", "least_change_taken_as_resolved": "26%"}, "mean bond length": {"bar": "missed, with an error in a change of 2.7% among films, against a bar of 2% and 22% for predicting no change", "least_change_taken_as_resolved": "4%"}, "mean coordination number": {"bar": "missed, with an error in a change of 13% (15% among films), against a bar of 10% and 69% for predicting no change", "least_change_taken_as_resolved": "17%"}}}, "atoms_in_the_cell": {"Hf": 12, "O": 63, "Y": 26}, "density_g_per_cm3": 6.474, "youngs_modulus_gpa": 112.034, "mean_coordination": 6.211, "mean_bond_length_angstrom": 2.221, "formation_energy_ev_per_atom": -3.793, "bulk_modulus_gpa": 104.518, "shear_modulus_gpa": 42.394, "failures": [], "structure_from_the_learned_potential": {"cubic_cell_side_angstrom": 11.209, "positions_angstrom": {"Hf": [[9.87, 5.0, 5.357], [3.803, 0.738, 5.122], [4.312, 8.002, 1.16], [1.259, 2.064, 3.594], [10.26, 5.246, 1.141], [2.891, 1.511, 8.674], [9.329, 8.305, 10.356], [4.722, 9.802, 7.159], [8.047, 2.305, 0.094], [1.133, 7.321, 0.392], [9.906, 8.309, 6.9], [4.54, 6.195, 3.489]], "O": [[11.208, 7.026, 2.04], [2.35, 2.712, 10.373], [7.654, 1.415, 4.319], [10.375, 4.659, 3.166], [2.063, 1.901, 5.604], [0.622, 4.703, 5.686], [4.805, 5.162, 10.146], [5.936, 10.511, 5.686], [10.146, 9.47, 5.362], [0.78, 1.739, 1.619], [9.812, 3.434, 0.507], [3.152, 5.965, 4.854], [4.939, 7.713, 7.022], [8.437, 6.119, 1.239], [7.868, 9.565, 3.419], [5.577, 4.563, 3.565], [9.129, 0.741, 6.864], [2.208, 6.452, 10.152], [3.336, 9.74, 5.367], [9.022, 6.734, 4.637], [4.966, 0.364, 3.418], [2.438, 8.817, 1.056], [9.757, 6.222, 7.162], [3.144, 6.233, 1.853], [6.777, 4.827, 7.41], [6.751, 0.797, 11.088], [8.191, 4.103, 4.519], [10.71, 1.984, 4.533], [2.283, 3.726, 3.597], [7.423, 3.975, 10.218], [2.483, 0.494, 3.402], [9.416, 9.065, 1.104], [0.208, 8.872, 10.687], [3.891, 0.493, 10.101], [4.011, 8.248, 3.204], [6.146, 7.095, 4.412], [11.012, 3.873, 8.813], [3.802, 0.423, 7.205], [9.881, 9.419, 8.649], [9.044, 0.889, 1.508], [5.76, 6.621, 1.724], [2.636, 5.843, 7.467], [5.51, 9.634, 1.405], [1.162, 0.211, 10.676], [9.41, 1.382, 10.003], [4.081, 2.757, 1.376], [4.853, 2.466, 5.239], [10.604, 6.439, 10.548], [9.284, 3.588, 6.749], [5.107, 7.944, 10.51], [1.114, 7.764, 4.394], [7.773, 9.615, 10.439], [3.106, 9.07, 8.394], [3.662, 3.157, 7.909], [1.008, 0.964, 8.198], [0.165, 10.084, 2.809], [1.057, 4.974, 0.926], [6.13, 10.296, 8.4], [0.682, 7.985, 7.536], [8.135, 6.826, 9.533], [7.951, 8.714, 6.736], [7.379, 3.153, 1.839], [6.898, 1.947, 8.117]], "Y": [[5.657, 3.541, 8.806], [2.11, 9.468, 3.388], [2.86, 1.083, 0.782], [7.272, 2.687, 6.077], [5.586, 2.451, 2.979], [0.146, 2.404, 10.455], [5.651, 9.504, 3.786], [9.114, 2.492, 3.102], [10.895, 2.038, 6.747], [10.012, 8.466, 3.345], [2.433, 7.693, 6.148], [6.88, 6.902, 6.438], [8.12, 0.116, 8.726], [6.708, 6.065, 10.999], [7.51, 5.679, 3.17], [1.297, 5.677, 3.399], [1.053, 9.92, 8.952], [7.692, 10.382, 1.355], [5.486, 10.25, 10.375], [3.136, 4.454, 0.347], [3.96, 6.92, 8.913], [2.919, 3.986, 5.906], [10.891, 10.865, 0.954], [0.729, 5.84, 8.464], [8.22, 10.663, 5.334], [8.858, 4.735, 8.636]]}}, "structure_relaxed_by_dft": {"cubic_cell_side_angstrom": 11.189, "positions_angstrom": {"Hf": [[9.842, 4.996, 5.357], [3.815, 0.719, 5.105], [4.301, 7.979, 1.15], [1.258, 2.05, 3.6], [10.237, 5.262, 1.123], [2.886, 1.496, 8.668], [9.317, 8.293, 10.341], [4.719, 9.781, 7.15], [8.033, 2.304, 0.106], [1.152, 7.302, 0.389], [9.898, 8.299, 6.879], [4.517, 6.175, 3.478]], "O": [[0.008, 7.015, 2.028], [2.356, 2.707, 10.359], [7.633, 1.423, 4.284], [10.325, 4.669, 3.149], [2.064, 1.888, 5.578], [0.616, 4.7, 5.659], [4.796, 5.138, 10.132], [5.906, 10.528, 5.666], [10.135, 9.473, 5.35], [0.763, 1.743, 1.625], [9.784, 3.436, 0.52], [3.125, 5.949, 4.842], [4.945, 7.696, 6.988], [8.424, 6.166, 1.23], [7.856, 9.534, 3.422], [5.553, 4.541, 3.598], [9.099, 0.758, 6.846], [2.219, 6.443, 10.118], [3.341, 9.716, 5.344], [8.995, 6.731, 4.637], [4.966, 0.353, 3.389], [2.441, 8.819, 1.042], [9.726, 6.216, 7.149], [3.093, 6.236, 1.842], [6.747, 4.82, 7.406], [6.716, 0.807, 11.114], [8.168, 4.099, 4.53], [10.683, 2.002, 4.535], [2.286, 3.712, 3.558], [7.407, 3.97, 10.204], [2.489, 0.486, 3.372], [9.396, 9.047, 1.109], [0.208, 8.861, 10.683], [3.88, 0.482, 10.096], [3.996, 8.22, 3.194], [6.131, 7.08, 4.387], [10.987, 3.864, 8.798], [3.78, 0.411, 7.191], [9.874, 9.403, 8.633], [9.019, 0.902, 1.515], [5.712, 6.562, 1.707], [2.64, 5.821, 7.444], [5.512, 9.59, 1.411], [1.17, 0.216, 10.665], [9.396, 1.37, 10.01], [4.094, 2.749, 1.371], [4.848, 2.451, 5.24], [10.59, 6.439, 10.514], [9.266, 3.587, 6.748], [5.106, 7.922, 10.485], [1.092, 7.748, 4.394], [7.765, 9.612, 10.425], [3.107, 9.035, 8.364], [3.657, 3.142, 7.894], [1.007, 0.953, 8.181], [0.156, 10.07, 2.804], [1.04, 4.959, 0.878], [6.117, 10.298, 8.39], [0.678, 7.96, 7.529], [8.122, 6.821, 9.507], [7.94, 8.724, 6.719], [7.376, 3.213, 1.842], [6.912, 1.951, 8.125]], "Y": [[5.641, 3.521, 8.802], [2.099, 9.445, 3.373], [2.86, 1.073, 0.807], [7.266, 2.675, 6.07], [5.598, 2.44, 2.976], [0.156, 2.419, 10.46], [5.639, 9.465, 3.785], [9.118, 2.51, 3.086], [10.878, 2.041, 6.747], [9.98, 8.441, 3.332], [2.435, 7.675, 6.136], [6.894, 6.882, 6.417], [8.119, 0.107, 8.714], [6.698, 6.049, 10.974], [7.483, 5.642, 3.149], [1.276, 5.659, 3.411], [1.058, 9.9, 8.945], [7.675, 10.368, 1.37], [5.482, 10.229, 10.37], [3.137, 4.44, 0.352], [3.975, 6.883, 8.88], [2.945, 3.963, 5.889], [10.864, 10.846, 0.946], [0.733, 5.828, 8.449], [8.208, 10.658, 5.317], [8.84, 4.717, 8.625]]}}, "run_times": ["melt and quench on the learned potential PET-MAD-S 1.6 (with VASP's single points, to correct its pressure), 6 runs (96 to 101 atoms): 7,903 to 11,264 s each on 4 vCPUs (AMD EPYC).", "r²SCAN+rVV10 relaxation in VASP, 6 runs (96 to 101 atoms): 397 to 962 s each on 16 vCPUs (AMD EPYC).", "r²SCAN response to a field in VASP, 4 runs (96 to 101 atoms): 1,658 to 2,111 s each on 16 vCPUs (AMD EPYC).", "r²SCAN+rVV10 force constants in VASP, 4 runs (96 to 101 atoms): 628 to 853 s each on 16 vCPUs (AMD EPYC, Intel Xeon).", "r²SCAN+rVV10 elastic constants in VASP, 6 runs (96 to 101 atoms): 725 to 2,015 s each on 16 vCPUs (AMD EPYC, Intel Xeon).", "HSE06 levels in VASP, 4 runs (96 to 101 atoms): 309 to 547 s each on 16 vCPUs (AMD EPYC).", "r²SCAN optical spectrum in VASP, 4 runs (96 to 101 atoms): 574 to 829 s each on 16 vCPUs (AMD EPYC, Intel Xeon)."]}